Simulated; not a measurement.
{"formula": "NbPdB", "space_group": "Cmcm", "property": "relaxed structure and formation energy", "method": {"name": "r²SCAN", "program": "dft", "known_error": "On alloys and other crystals with few anions or none in our tests, it missed measured formation enthalpies by 0.05 eV per atom and volumes by 1.5% on average. Its competing phases and elements may have used any of our builds. Put on one zero, their energies agreed within 0.13 meV per atom in nine of ten, but about one magnetic run in fifty ended in another state."}, "notes": ["A learned potential took the relaxation's first steps, and DFT finished it. No distortion of lower symmetry was looked for, except any that an order of spins or orbitals brings, so the crystal may be unstable against one.", "The hull is built from a list of measured and predicted phases of these elements, in the same method. Most of those were relaxed by a learned potential and then loosely by DFT, which in a few left the potential's cell as it was.", "In our tests the cohesive energies of 22 transition metals missed by 0.4 eV per atom on average, and a compound carries its elements' errors in proportion.", "The states at the Fermi level are averaged over about 0.1 eV.", "Our list of phases has no other structure of this formula, so none was compared."], "values": {"formation_energy_eV_per_atom": -0.651, "energy_above_hull_meV_per_atom": 0, "cohesive_energy_eV_per_atom": 6.23, "band_gap_eV": 0.0, "states_at_fermi_level_per_eV_per_atom": 0.45, "unenhanced_sommerfeld_coefficient_mJ_per_K2_per_mol_of_atoms": 1.05, "density_g_per_cm3": 9.32, "volume_Å3_per_atom": 12.48, "magnetic_order": "none", "dimensions_of_bonding": 3, "is_polar": false, "nearest_neighbours_Å": {"B–B": 1.78, "Pd–B": 2.38, "Nb–B": 2.41}, "neighbours": {"Nb": "6 B (2 at 2.41 and 4 at 2.45 Å), 5 Pd (4 at 2.76 and 1 at 3.02 Å) and 6 Nb (2 at 3.00, 2 at 3.11 and 2 at 3.39 Å)", "Pd": "1 B at 2.38 Å, 4 Pd at 2.74 Å and 5 Nb (4 at 2.76 and 1 at 3.02 Å)", "B": "2 B at 1.78 Å (122° apart), 1 Pd at 2.38 Å and 6 Nb (2 at 2.41 and 4 at 2.45 Å)"}, "lowest_mixture_of_other_formulas": [{"formula": "Nb3B4", "space_group": "Immm", "share_of_atoms": 0.583, "formation_energy_eV_per_atom": -0.837, "structure_is_from": "the Materials Project"}, {"formula": "NbPd5", "space_group": "Cmmm", "share_of_atoms": 0.25, "formation_energy_eV_per_atom": -0.357, "structure_is_from": "Alexandria"}, {"formula": "NbPd3", "space_group": "Pmmn", "share_of_atoms": 0.167, "formation_energy_eV_per_atom": -0.442, "structure_is_from": "the Materials Project"}], "energy_above_that_mixture_meV_per_atom": 0}, "structure": {"cell": {"a": 3.387, "b": 14.231, "c": 3.107}, "sites": [["Nb", "4c", 0, 0.0903, 0.25], ["Pd", "4c", 0, 0.3025, 0.25], ["B", "4c", 0, 0.4696, 0.25]], "relaxed_in": "r²SCAN", "before_relaxation": {"source": "a calculated one, made by putting other elements into a structure from the Materials Project or the Crystallography Open Database and relaxing it with the learned potential PET-OMat", "space_group": "Cmcm", "cell": {"a": 3.377, "b": 14.327, "c": 3.155}, "sites": [["Nb", "4c", 0, 0.0894, 0.25], ["Pd", "4c", 0, 0.3023, 0.25], ["B", "4c", 0, 0.4705, 0.25]]}}, "notes_on_the_results": {"notes": ["The formation energy is relative to bcc Nb, fcc Pd (ferromagnetic in r²SCAN, unlike the real metal; the moments lower that metal by about 10 meV per Pd atom) and α-rhombohedral B.", "The relaxed crystal is itself among the listed phases, one built by analogy.", "No lower state came from starting with parallel or opposed spins."]}, "run_times": {"relaxation_and_ground_state": ["The learned potential PET-MAD, first guess at the structure, which DFT may not use (6 atoms): 13 s on 4 vCPUs (Intel Xeon).", "r²SCAN single point, 8 runs (6 atoms): from 7 s (432 k-points, light settings) to 14 s (432 k-points, spin-polarised, light settings) on 4 vCPUs (AMD EPYC), summing to 75 s.", "r²SCAN single point, 4 runs (12 atoms, spin-polarised, light settings): from 9 s (216 k-points) to 12 s (240 k-points) on 16 vCPUs (AMD EPYC), summing to 41 s.", "r²SCAN relaxation (6 atoms, 512 k-points, 6 steps): 16 s on 4 vCPUs (AMD EPYC).", "r²SCAN single point with band energies (6 atoms, 576 k-points, bands at 467 k-points): 10 s on 16 vCPUs (AMD EPYC).", "Together these used 21 vCPU-minutes."]}}